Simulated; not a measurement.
{"film": "amorphous In–Zn oxide (In:Zn = 1:5)", "defect": "two H in an oxygen vacancy", "series": "Pairs of H in oxygen vacancies in amorphous In–Zn oxide (In:Zn = 1:5), from site to site", "method": "Plane-wave PAW DFT in our DFT code, at the one k-point (¼, ¼, ¼) and at the film's own fixed lattice. r²SCAN found the structures, with the middle of a smooth cutoff at 330 eV in the searches and then at 540 eV. HSE06, DD-PBE0 and HISS are single points at those structures, at 510 eV. DD-PBE0 has 1/ε∞ = 0.253 of exact exchange, by the film's calculated ε∞, and HISS is a double range-separated hybrid. An even number of electrons was relaxed without spin, and then tested for a lower magnetic state in r²SCAN, but in the hybrids only at saddles with a narrow gap. \"HSE06, relaxed\" is no single point, but has each structure converged again in HSE06. At each charge DFT relaxed starting structures about the site, and for a full shell that stayed there a learned potential proposed more. The lowest form at the site was taken, which needn't be the lowest in the cell. Where hops were searched, it then settled, step by step, into any lower minimum that it reaches with its electrons kept, either over less than 0.2 eV or, if that minimum is no hop away, by a way no higher than its lowest hop. Values are for the settled form unless they say otherwise. At charge 0 only forms with both H on metals were searched, and others may lie lower. At +2, which was searched less widely, the pair is H₂, or one H on metal with a hydroxyl near it. A formation energy has the Fermi level at the conduction edge, counts O from ½O₂ and H from ½H₂ at rest, and has Kumagai and Oba's correction for a charge's images. A level (q/q′) is the Fermi level at which those charges tie. Levels are counted from the same method's conduction edge in the perfect cell, with its atoms at rest, so a negative one is in the gap and a positive one in the band. That edge is at Γ, from a 2×2×2 mesh. Electrons that spread over more than a quarter of the atoms are the band's, and give no value. Atoms' shares and charges, lengths and harmonic wavenumbers are r²SCAN's. A free energy adds the ideal gas and three modes for each atom that comes or goes, and no other change in the film's vibrations or edges. To see whether the glass itself had relaxed, each full shell's form was undone, with any missing O put back in the best of up to 25 holes. A form one hop away wasn't, and may include such a gain. It's the end of one of the lowest few hops, and others may end lower. In, Ga and Zn count as bonded to O within 2.65, 2.35 and 2.5 Å, and to H within 2.45, 2.2 and 2.25. A bond to O is broken or made if it passes that by 0.15 Å on both sides. Coordinates are in Å from the O, the vacant site, the H or the middle of two H.", "film's_making": "The film is modelled by 6 cubic, periodic and stoichiometric cells of 150 atoms, with no surface and no hydrogen of their own. A learned potential cooled each from a melt, at 30 K/ps from 1,900 to 700 K, at no pressure. Most compositions were cooled more slowly, but those like this one then tend to crystallise. 2 more of this film's cells were dropped for beginning to crystallise. r²SCAN relaxed the cells to zero pressure, though a cube keeps a shear stress of about 1 GPa, and aged them: it put a vacancy (neutral, and +2) or a proton at each O, or a hydride beside each metal atom, relaxed, undid that and relaxed again, and kept any form that was over 0.04 eV lower with no O–O or metal–metal bond. A wider search can still find lower ones. A sputtered or ALD film isn't made so, and its structure may differ.", "known_errors": "At 34 sites r²SCAN's search was repeated with twice the effort and another seed. Of their 60 forms, 49 kept their energy within 0.05 eV. Seven came out lower, by up to 0.4 eV (about 30% of r²SCAN's gap), and four higher, by up to 0.75. Forms in five compositions were relaxed again in cells eight times as large, in r²SCAN at the lower cutoff and with no new search. Some bare vacancies then gave their electrons to the band, and fell by 0.4 to 1.5 eV (30% of r²SCAN's gap or more), so the small cell can hold forms that a film wouldn't. They were all three neutral ones whose filled level lay within 0.3 eV of the conduction edge, three of 13 from there to 0.7, and seven of nine at +1 within 0.6, but none of 13 deeper forms. With electrons kept at the defect, 39 levels moved by 0.05 eV (root mean square; 4% of that gap), and 81 formation energies by 0.06, but 20 others, in which more than five atoms move over 0.5 Å, by 0.18 (15%). At the same structures, 16 r²SCAN levels differed in VASP by 0.04 eV, and 40 formation energies by 0.07 (root mean squares; 3 and 5% of the gap). From each method's conduction edge, 29 levels lay on average 0.57 eV higher in r²SCAN than in the RPA with G₀W₀'s edge, and 0.40 higher in HSE06 (19 and 14% of G₀W₀'s gap). DD-PBE0's and HISS's differed from the RPA's by 2 and 5% of it (root mean squares), though their gaps are 17% wider.", "lab_check": "We found no measured thermodynamic level or formation energy of this defect in an amorphous film, so those and their trends with composition are unchecked. HSE06's gap of amorphous InGaZnO₄ is 21% under measured ones, and DD-PBE0's and HISS's are 8 to 9% over.", "cell": {"atoms": "In12 Zn60 O78", "side_Å": 12.18, "film's_density_g/cm³": 5.92}, "site": "cell 5, site 147 (In2Zn2), an O that was chosen at random, apart from its cell's others", "that_O_in_the_perfect_film": {"its_metals_(and_how_many_O_each_has)": "Zn at 2.00 Å (4 O), Zn at 2.11 Å (4 O), In at 2.15 Å (6 O), In at 2.21 Å (5 O)", "Bader_charge_e": -1.29, "electron's_potential_energy_over_the_mean_at_O_eV": 0.19}, "cell's_gap_eV": {"r²SCAN": 1.04, "HSE06": 2.18, "DD-PBE0": 2.9, "HISS": 3.08, "HSE06, relaxed": 2.22}, "calculated_static_permittivity_in_the_correction": 12.1, "charges": [{"charge": "+2", "starting_structures": "31, of which 1 went to another place or bonding", "hydrogen_is": "one H on metal and a hydroxyl", "hydrogen": [{"nearest_O_Å": 2.613, "its_metals": "Zn at 1.68 Å (3 O), In at 2.34 Å (4 O), In at 2.38 Å (5 O)", "other_H_Å": 3.0, "Bader_charge_e": -0.48}, {"nearest_O_Å": 0.995, "next_O_Å": 1.79, "between_those_O_Å": 2.78, "nearest_O's_metals": "Zn at 2.07 Å (4 O), In at 2.15 Å (5 O), In at 2.35 Å (6 O)", "other_H_Å": 3.0, "Bader_charge_e": 0.6}], "from_the_chosen_site_Å": 1.32, "film's_change": {"furthest_move": "Zn by 0.70 Å", "move_over_0.5_Å": "1 Zn", "bonds_broken": "1 Zn–O", "bonds_made": "1 Zn–O"}, "atoms_within_3.5_Å_xyz": "H 0.96 -0.89 -0.72; H -0.96 0.89 0.72; O -1.58 0.13 0.54; In -0.34 -1.51 1.17; Zn 0.60 -0.36 -2.27; Zn 0.80 2.16 -0.72; O 0.03 2.32 1.13; Zn -2.41 0.59 -1.30; O 1.67 -1.67 1.67; O -1.42 -0.58 -2.46; O 0.50 1.58 -2.49; O -0.34 -0.19 3.07; O 2.65 1.68 -0.12; O -0.88 -3.06 -0.19; Zn 1.99 2.16 1.65", "H's_wavenumbers_cm⁻¹": [3132, 1377, 1162, 1000, 610, 594], "formation_energy_eV": {"r²SCAN": 2.27, "HSE06": 2.47, "DD-PBE0": 3.1, "HISS": 3.38, "HSE06, relaxed": 2.51}, "of_which_the_images'_correction_in_r²SCAN_eV": 0.48, "to_add_for_a_free_energy_eV": {"for its O, against 0.2 bar of O₂": {"100 °C": -0.38}, "for its H, against 0.05 bar of H₂": {"100 °C": 0.72}, "note": "Those two gases can't be in equilibrium together. In H₂, water sets a far lower potential for O, which wasn't calculated."}}, {"charge": "+1", "starting_structures": "2, of which 1 trapped their charge elsewhere in the film and 1 gave electrons to the conduction band", "no_form": "r²SCAN found none here, and the hybrids weren't tried."}, {"charge": "0", "starting_structures": "39", "hydrogen_is": "two H on metals", "hydrogen": [{"nearest_O_Å": 2.432, "its_metals": "Zn at 1.60 Å (2 O), In at 1.92 Å (4 O)", "other_H_Å": 2.724, "Bader_charge_e": -0.41}, {"nearest_O_Å": 2.726, "its_metals": "Zn at 1.68 Å (3 O), In at 2.19 Å (4 O)", "other_H_Å": 2.724, "Bader_charge_e": -0.5}], "from_the_chosen_site_Å": 1.15, "film's_change": {"furthest_move": "Zn by 1.13 Å", "move_over_0.5_Å": "3 Zn and 1 O", "bonds_broken": "4 Zn–O", "bonds_made": "3 Zn–O"}, "atoms_within_3.5_Å_xyz": "H 1.02 0.25 0.87; H -1.02 -0.25 -0.87; In 0.69 -1.38 -0.10; O -0.66 -1.35 1.60; O 0.82 2.45 -0.24; O 2.17 -0.56 -1.42; Zn -1.40 0.27 -2.42; In -2.57 -0.84 1.01; Zn 2.52 0.47 1.37; Zn -0.42 0.05 2.95; Zn -1.11 2.71 -0.66; In 2.24 1.68 -1.53; O 0.15 -2.86 -1.50; Zn 1.04 2.84 1.67", "H's_wavenumbers_cm⁻¹": [1698, 1394, 1005, 692, 634, 583], "formation_energy_eV": {"r²SCAN": 3.57, "HSE06": 3.39, "DD-PBE0": 3.39, "HISS": 3.45, "HSE06, relaxed": 3.38}, "to_add_for_a_free_energy_eV": {"for its O, against 0.2 bar of O₂": {"100 °C": -0.38}, "for its H, against 0.05 bar of H₂": {"100 °C": 0.6}, "note": "Those two gases can't be in equilibrium together. In H₂, water sets a far lower potential for O, which wasn't calculated."}}], "level_(+2/0)_from_the_conduction_edge_eV": {"r²SCAN": 0.65, "HSE06": 0.46, "DD-PBE0": 0.14, "HISS": 0.04, "HSE06, relaxed": 0.44}, "stable_charge_at_the_conduction_edge,_before_any_hop": {"r²SCAN": "+2", "HSE06": "+2", "DD-PBE0": "+2", "HISS": "+2", "HSE06, relaxed": "+2"}, "those_methods_agree_on_it": true, "formation_energy_of_this_site's_vacancy_with_no_H,_before_any_settling_elsewhere,_by_charge_eV": {"+2": {"r²SCAN": 2.53, "HSE06": 2.69, "DD-PBE0": 3.34, "HISS": 3.73, "HSE06, relaxed": 2.72}, "0": {"r²SCAN": 3.4, "HSE06": 3.08, "DD-PBE0": 3.11, "HISS": 3.38, "HSE06, relaxed": 3.08}}, "energy_of_filling_it_from_H₂,_for_each_H,_with_electrons_at_the_conduction_edge_eV": {"from charge 0 to 0": {"r²SCAN": 0.09, "HSE06": 0.15, "DD-PBE0": 0.14, "HISS": 0.03, "HSE06, relaxed": 0.15}, "from charge +2 to 0": {"r²SCAN": 0.52, "HSE06": 0.35, "DD-PBE0": 0.02, "HISS": -0.14, "HSE06, relaxed": 0.33}}, "note_on_the_runs": "A run of rough relaxations has up to four, with the time of all and the steps of the longest.", "run_times": ["rough r²SCAN relaxations of a search, in our DFT code, 27 runs (150 to 151 atoms): 34 to 406 s each on 8 vCPUs (AMD EPYC).", "relaxations with a learned potential, and not DFT, 2 runs (151 atoms): 6 s each on one shared H100.", "rough r²SCAN relaxations of a search, in our DFT code, 9 runs (150 to 151 atoms): 88 to 2,172 s each on 4 vCPUs (AMD EPYC, Intel Xeon).", "r²SCAN relaxation and single point, in our DFT code, 4 runs (150 to 151 atoms): 119 to 418 s each on 8 vCPUs (AMD EPYC, Intel Xeon).", "single points in HSE06, DD-PBE0, HISS, with the search for lower states, in our DFT code (151 atoms): 36 s on one H100.", "HSE06 relaxation and single point, in our DFT code (151 atoms): 594 s on 16 vCPUs (Intel Xeon).", "r²SCAN force constants by finite differences, in our DFT code, 3 runs (150 to 151 atoms): 129 to 320 s each on 8 vCPUs (AMD EPYC).", "single points in HSE06, DD-PBE0, HISS, with the search for lower states, in our DFT code (151 atoms): 482 s on 16 vCPUs (AMD EPYC).", "HSE06 relaxation and single point, in our DFT code (151 atoms): 22 s on one H100.", "the molecule O₂ in each method, in our DFT code (2 atoms): 44 s on one H200.", "the molecule H₂ in each method, in our DFT code (2 atoms): 64 s on one H200.", "single points in HSE06, DD-PBE0, HISS, with the search for lower states, in our DFT code (150 atoms): 31 s on one H200.", "HSE06 relaxation and single point, in our DFT code (150 atoms): 16 s on one H200.", "single points in r²SCAN, HSE06, DD-PBE0, HISS, with the search for lower states, in our DFT code (150 atoms): 86 s on one H200.", "single points in HSE06, with the search for lower states, in our DFT code (150 atoms): 28 s on one H200."]}